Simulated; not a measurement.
{"formula": "BiNiPaO6", "space_group": "P312", "property": "effective masses", "method": {"name": "r²SCAN+U without spin–orbit coupling or phonons, as the bare bands' conductivity masses, averaged over each edge's carriers at 300 K", "program": "The DFT code and BoltzTraP2 26.3.1"}, "notes": ["A carrier's mass is the harmonic mean over directions.", "The distance to the next band is the least at one k-point, among the states within 0.1 eV of the edge.", "The masses are averaged over magnetic domains.", "The moments are held in their order, which a real crystal may have lost at 300 K. Another order, even of nearly the same energy, can halve or double a heavy mass.", "These masses can depend strongly on the U, and with the same U two codes differed by a quarter in one of our tests. Real carriers in such a crystal may hop as small polarons, which are left out.", "In reality an actinide's 5f bands are much changed by spin–orbit coupling and by correlation, which are left out, so the figures for any edge that is made of them are only a rough guide.", "The remaining notes are on the crystal's structure and ground state.", "Few compounds of Pa have been made, so a missing competing phase is likelier than usual.", "In our tests on oxides of divalent Mn or Ni, the gap in r²SCAN with a U was mostly too narrow, by up to 1.8 eV.", "r²SCAN+U can choose the wrong magnetic order, or give one to a crystal that really has none."], "caution": "Some of these results are doubtful; see the notes after them.", "values": {"electron_mass_mₑ": 2.1, "electron_masses_by_direction_mₑ": {"in the ab plane": 3.7, "along c": 1.1}, "electron_density_of_states_mass_mₑ": 2.2, "effective_density_of_conduction_states_at_300_K_per_cm3": 8.1e+19, "distance_to_the_next_conduction_band_of_its_spin_eV": 0.48, "hole_mass_mₑ": 7.0, "hole_masses_by_direction_mₑ": {"in the ab plane": 7.3, "along c": 6.5}, "hole_density_of_states_mass_mₑ": 14, "effective_density_of_valence_states_at_300_K_per_cm3": 1.3e+21, "distance_to_the_next_valence_band_of_its_spin_eV": 0.0}, "structure": {"cell": {"a": 5.272, "c": 4.856}, "sites": [["Bi", "1a", 0, 0, 0], ["Ni", "1c", "1/3", "2/3", 0], ["Pa", "1f", "2/3", "1/3", 0.5], ["O", "6l", 0.0074, 0.3372, 0.7631]], "relaxed_in": "r²SCAN+U (U = 2.4 eV on Ni)", "starting_structure": "a calculated one from the Alexandria database"}, "ground_state": {"method": "r²SCAN+U", "program": "dft", "energy_above_hull_meV_per_atom": 61, "magnetic_order": "antiferromagnetic"}, "notes_on_the_results": {"notes": ["The magnetic cell is twice as large as the crystal's primitive cell. That folds the bands, so the next band can be the same one, brought from another wavevector."], "on_the_method": {"known_error": "We have no test on magnets or on bands as narrow as its holes', whose masses depend strongly on the functional and the U, and whose real carriers often hop as small polarons."}}, "run_times": {"this_property": ["r²SCAN+U single point with band energies, 6 runs (18 atoms, 192 k-points, spin-polarised): from 18 s (bands at 1 k-point) to 4.0 min (bands at 320 k-points) on 16 vCPUs, summing to 16 min.", "BoltzTraP2, band interpolation and Boltzmann transport (18 atoms, 10 bands, 585 irreducible k-points): 9 s on 4 vCPUs (AMD EPYC).", "Together these used 4.4 vCPU-hours."]}}